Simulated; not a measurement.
{"formula": "Zr2PdZn6", "space_group": "P-3m1", "property": "electric field gradients and quadrupole couplings", "method": {"name": "r²SCAN", "program": "our DFT code", "known_error": "In our tests on 74 crystals, 83 quadrupole couplings of various elements lay typically 10% from the measured ones, and within 25% four times in five, though small ones can be far off."}, "notes": ["The gradients are for atoms at rest. Vzz is the tensor's principal value of largest size. A coupling is the size of eQVzz/h, for the isotope's tabulated quadrupole moment Q (Stone, IAEA, INDC(NDS)-0833, 2021).", "The gradient at Pd is what is left of large parts that cancel. In our repeats of gradients over 0.3 × 10²¹ V/m² that passed our other checks, our DFT code's and VASP's sizes differed by over a quarter at 3 of 36 sites of Pd and 12 of 55 of Pt."], "caution": "Some of these results are doubtful; see the notes after them.", "structure": {"cell": {"a": 5.504, "c": 5.495}, "sites": [["Zr", "2d", "1/3", "2/3", 0.146], ["Pd", "1a", 0, 0, 0], ["Zn", "6i", 0.1798, 0.8202, 0.6704]], "relaxed_in": "r²SCAN", "starting_structure": "a calculated one from the Alexandria database"}, "values": {"sites": {"Zr": {"Vzz_1e21_V_per_m2": 4.4, "asymmetry": 0.0, "isotope": "91Zr", "quadrupole_coupling_size_MHz": 18.7, "highest_NQR_line_MHz": 5.62}, "Pd": {"Vzz_1e21_V_per_m2": 2.36, "asymmetry": 0.0, "isotope": "105Pd", "quadrupole_coupling_size_MHz": 37.6, "highest_NQR_line_MHz": 11.3}, "Zn": {"Vzz_1e21_V_per_m2": -1.68, "asymmetry": 0.58, "Vzz_axis": "at 39° to its shortest bond (to Pd)", "isotope": "67Zn", "quadrupole_coupling_size_MHz": 4.95, "highest_NQR_line_MHz": 1.4}}}, "ground_state": {"method": "r²SCAN", "program": "our DFT code", "energy_above_hull_meV_per_atom": 66, "magnetic_order": "none"}, "notes_on_the_results": {"notes": ["At Zr and Pd, a coarser mesh of k-points may change the gradient by up to a quarter, or by 0.04 × 10²¹ V/m² where it is small."]}, "run_times": {"this_property": ["Our DFT code, r²SCAN single point with electric field gradients, 2 runs (9 atoms): 10 s (1,440 k-points) and 18 s (15×15×15 k-mesh) on 16 vCPUs (AMD EPYC)."]}}